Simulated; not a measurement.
{"reaction": "SnHEt3 → SnEt3 + H", "what": "Loss of H from triethylhydridotin as a radical, in the gas", "ligands": {"Et": "ethyl"}, "about": "Each species is calculated as one uncharged molecule in vacuum, in its lowest form found, whatever its form in a real solid, liquid or vapour. Molecules are chosen to fill series, and some have never been made.", "series": ["Loss of H from MHEt3 as a radical, in the gas", "Loss of H from SnHZ3 as a radical, in the gas", "Loss of H from SnHₙEt₄₋ₙ as a radical, in the gas"], "method": {"program": "The DFT code, in Gaussian basis sets, with all electrons and scalar relativity (X2C).", "structures": "Shapes, conformers and spins were searched with the learned potential OrbMol-v2. The lowest few of each spin were then relaxed in PBE0-D3(BJ), which also gave the harmonic vibrations. That used x2c-TZVPPall on C and H, and the energies' basis on other atoms.", "energies": "Single points on those structures, each with a search for lower electronic states, in x2c-TZVPPall (quadruple zeta from K on) with added diffuse functions, and with no counterpoise correction. Open shells are unrestricted, and so is a singlet where that lowers it. Each species has the spin that is lowest in ωB97M-V, which is the main method. ωB97M(2) is a double hybrid.", "CCSD(T)": "On restricted Hartree–Fock orbitals, in x2c-TZVPPall, plus MP2's change on going to x2c-QZVPPall with added diffuse functions. Hf to Hg instead have cc-pwCVTZ-PP and cc-pwCVQZ-PP, with core potentials. The valence is correlated, with any shells just under it, and the rest is frozen. It isn't extrapolated to a complete basis.", "thermal_terms": "An ideal gas at 1 bar, of rigid rotors with PBE0-D3(BJ)'s unscaled harmonic vibrations. The entropy of modes under about 100 cm⁻¹ is damped by Grimme's formula. Only one conformer counts, so entropies and free energies of floppy molecules are rough. All the methods share these terms, and the spin–orbit shift.", "charges_and_bond_orders": "Intrinsic charges and spin populations come from the DFT code's own form of intrinsic atomic orbitals, and bond orders are Wiberg–Mayer indices in similar orbitals.", "spin_orbit_coupling": "Its shift is that of self-consistent two-component PBE0, in a triple-zeta basis with spin–orbit core potentials on heavy atoms. A light degenerate radical has its first-order lowering instead, and a free F, Cl or Br atom has its hydride's shift plus that lowering (an atom's from the DFT code's built-in PBE atom)."}, "check_against_measurements": "On 36 measured main-group bond enthalpies (nearly all to H, halogens or alkyls, and none of them to Ga or In), ωB97M-V is off by a mean of 10 kJ/mol (3.1%), and passes the marks that were set beforehand. Its changes between like molecules are 18% off, and 40 of the 40 clear ones have the right sign. The other methods' mean errors are PBE0-D3(BJ) 4.7% on 39, r²SCAN-D4 5.4% on 39, ωB97M(2) 3.3%, CCSD(T) 3.3% on 38. Cases that the two ωB97M functionals were probably fitted to don't count for those.", "check_of_the_search": "Of 139 random reactions that were searched again, with 2.5 times the effort and other random starts, 0 of 263 species and 2 of 32 saddles came out over 4 kJ/mol lower. The largest fall in a barrier was 41 kJ/mol (13%). The reaction enthalpies moved by a mean of 0.1 kJ/mol (0.04%). That leaves out 1 whose repeat hadn't ended.", "products_less_reactants": {"enthalpy_at_298_K_kJ_per_mol": {"ωB97M-V": 316.8, "PBE0-D3(BJ)": 304.4, "r²SCAN-D4": 302.7, "ωB97M(2)": 318.4, "CCSD(T)": 318.5}, "agreement": "The 5 values agree on its sign. They span 16 kJ/mol, or 5% of ωB97M-V's.", "its_parts_kJ_per_mol": {"ωB97M-V electronic energy": 331.8, "spin–orbit shift": -0.3, "PBE0-D3(BJ) zero-point energy": -20.0, "heating to 298 K": 5.3}, "PBE0-D3(BJ)_entropy_at_298_K_J_per_mol_K": 109, "ωB97M-V_Gibbs_energy_at_1_bar_kJ_per_mol": {"298 K": 284, "500 K": 262, "700 K": 238}, "D3(BJ)_dispersion's_part_of_PBE0's_value_kJ_per_mol": 0.8}, "the_broken_bond_in_PBE0-D3(BJ)": {"ligand": "H", "distances_Å": {"Sn–H": 1.725}, "bond_order": 0.92, "relaxed_force_constant_N_per_m": 204, "ligand's_intrinsic_charge_e": -0.17, "ligand's_Bader_charge_e": -0.39, "electronic_energy_to_part_the_unrelaxed_fragments_kJ_per_mol": 321, "their_relaxation_afterwards_kJ_per_mol": {"the rest": -3, "the ligand": 0}}, "ceilings_on_the_rate": {"method": "A rough ceiling, as no path was searched: the equilibrium constant, times the rate at which the two products would rejoin if every collision of hard spheres 5 Å across did so, and at most kT/h. A barrier to rejoining, a change of spin or the need to line up makes the real rate lower, perhaps by powers of ten. It's the forward rate alone, in the high-pressure limit, so a small molecule at a reactor's pressure can be far slower, and a surface far faster. The rates aren't checked against measurements, and an error of 10 kJ/mol changes one 8-fold at 300 °C. The methods share their entropies, whose error can be tenfold too, and isn't in the spread.", "200 °C": {"log10_of_the_rate_per_s": {"ωB97M-V": -18.6, "PBE0-D3(BJ)": -17.3, "r²SCAN-D4": -17.1, "ωB97M(2)": -18.8, "CCSD(T)": -18.8}, "spread_across_methods_in_powers_of_ten": 1.7, "in_ωB97M-V": {"set_by": "the products' parting", "ΔH_kJ_per_mol": 319, "log10_of_the_prefactor_of_exp(−ΔH/RT)_per_s": 16.5}}, "300 °C": {"log10_of_the_rate_per_s": {"ωB97M-V": -12.5, "PBE0-D3(BJ)": -11.4, "r²SCAN-D4": -11.2, "ωB97M(2)": -12.7, "CCSD(T)": -12.7}, "spread_across_methods_in_powers_of_ten": 1.4, "in_ωB97M-V": {"set_by": "the products' parting", "ΔH_kJ_per_mol": 319, "log10_of_the_prefactor_of_exp(−ΔH/RT)_per_s": 16.6}}, "400 °C": {"log10_of_the_rate_per_s": {"ωB97M-V": -8.2, "PBE0-D3(BJ)": -7.3, "r²SCAN-D4": -7.1, "ωB97M(2)": -8.4, "CCSD(T)": -8.4}, "spread_across_methods_in_powers_of_ten": 1.2, "in_ωB97M-V": {"set_by": "the products' parting", "ΔH_kJ_per_mol": 320, "log10_of_the_prefactor_of_exp(−ΔH/RT)_per_s": 16.6}}}, "species": [{"species": "SnHEt3", "name": "triethylhydridotin", "formula": "C6H16Sn", "spin": "singlet", "starts_relaxed": {"by the learned potential": 32, "by DFT, until clearly higher": 3}, "in_PBE0-D3(BJ)": {"bonds_to_the_centre": [{"ligand": "H", "count": 1, "distances_Å": {"Sn–H": 1.725}, "bond_order": 0.92, "relaxed_force_constant_N_per_m": 204, "ligand's_intrinsic_charge_e": -0.17}, {"ligand": "Et", "count": 3, "distances_Å": {"Sn–C": 2.159}, "bond_order": 0.87, "relaxed_force_constant_N_per_m": 203, "ligand's_intrinsic_charge_e": -0.27}], "angles_degrees": {"C–Sn–C": [108, 110], "C–Sn–H": [109, 110]}, "centre's_charge_e": {"intrinsic": 0.96, "Bader": 1.5}, "dipole_moment_D": 0.68, "highest_filled_level_eV": -7.16, "orbital_gap_eV": 6.95, "zero_point_energy_kJ_per_mol": 528.8, "entropy_at_298_K_J_per_mol_K": 463, "strongest_harmonic_infrared_bands_[cm⁻¹,km/mol]": [[560, 96], [1872, 218], [3032, 137], [3095, 103], [3117, 99]], "atoms_Å": "Sn 0.000 0.000 0.000; H -0.847 0.936 1.175; C -2.431 -1.534 -1.134; C -1.120 -1.801 -0.408; H -2.268 -1.032 -2.090; H -3.095 -0.896 -0.546; H -2.974 -2.460 -1.345; H -1.296 -2.313 0.541; H -0.474 -2.454 -0.999; C 0.792 0.265 -2.965; C 0.175 1.099 -1.850; H 1.803 -0.063 -2.711; H 0.205 -0.633 -3.169; H 0.860 0.825 -3.902; H 0.769 1.995 -1.657; H -0.824 1.442 -2.127; C 1.907 -1.444 1.965; C 1.954 -0.512 0.762; H 2.910 -1.689 2.327; H 1.362 -0.996 2.800; H 1.411 -2.387 1.726; H 2.513 -0.969 -0.059; H 2.468 0.419 1.009"}}, {"species": "SnEt3", "name": "triethyltin", "formula": "C6H15Sn", "spin": "doublet", "⟨S²⟩_in_ωB97M-V": 0.752, "starts_relaxed": {"by the learned potential": 32, "by DFT, until clearly higher": 3}, "in_PBE0-D3(BJ)": {"bonds_to_the_centre": [{"ligand": "Et", "count": 3, "distances_Å": {"Sn–C": 2.183}, "bond_order": 0.88, "relaxed_force_constant_N_per_m": 178, "ligand's_intrinsic_charge_e": -0.25}], "angles_degrees": {"C–Sn–C": [106, 108]}, "centre's_charge_e": {"intrinsic": 0.76, "Bader": 1.08}, "centre's_intrinsic_spin_population": 0.8, "dipole_moment_D": 0.51, "highest_filled_level_eV": -5.19, "orbital_gap_eV": 2.82, "zero_point_energy_kJ_per_mol": 508.8, "entropy_at_298_K_J_per_mol_K": 457, "strongest_harmonic_infrared_bands_[cm⁻¹,km/mol]": [[666, 45], [1188, 33], [3029, 147], [3090, 69], [3118, 70]], "atoms_Å": "Sn 0.000 0.000 0.000; C -2.648 -1.116 1.212; C -1.373 -1.607 0.547; H -3.332 -1.940 1.435; H -2.439 -0.604 2.153; H -3.190 -0.411 0.576; H -1.592 -2.132 -0.389; H -0.838 -2.312 1.186; C -1.880 0.851 -2.282; C -1.196 1.477 -1.073; H -2.546 0.034 -1.993; H -2.485 1.582 -2.827; H -1.156 0.441 -2.991; H -0.537 2.295 -1.370; H -1.926 1.893 -0.376; C 2.177 0.291 -2.219; C 1.429 -0.786 -1.451; H 1.493 0.961 -2.747; H 2.785 0.910 -1.556; H 2.849 -0.138 -2.968; H 2.118 -1.451 -0.927; H 0.837 -1.413 -2.126"}}, {"species": "H", "name": "hydrogen atom", "formula": "H", "smiles": "[H]", "spin": "doublet", "⟨S²⟩_in_ωB97M-V": 0.75}], "run_times": ["search over shapes, conformers and spins, with the learned potential OrbMol-v2, 2 runs (22 to 23 atoms): 106 to 226 s each on 4 vCPUs (AMD EPYC).", "PBE0-D3(BJ) relaxations and vibrations, in the DFT code, 2 runs (22 to 23 atoms): 268 to 561 s each on 8 vCPUs (AMD EPYC).", "single points in four functionals, with PBE0's charges and bond orders, in the DFT code, 2 runs (22 to 23 atoms): 129 to 155 s each on 8 vCPUs (AMD EPYC).", "PBE0-D3(BJ) relaxations and vibrations, in the DFT code (1 atoms): 4 s on 4 vCPUs (Intel Xeon).", "single points in four functionals, with PBE0's charges and bond orders, in the DFT code (1 atoms): 7 s on 4 vCPUs (Intel Xeon).", "PBE0 single points without and with spin–orbit coupling, in the DFT code, 2 runs (22 to 23 atoms): 13 to 58 s each on 8 vCPUs (AMD EPYC).", "CCSD(T) in a triple-zeta basis, and MP2 in a quadruple-zeta one, in the DFT code (23 atoms): 309 s on 32 vCPUs (AMD EPYC).", "CCSD(T) in a triple-zeta basis, and MP2 in a quadruple-zeta one, in the DFT code (22 atoms): 40 s on one H100.", "PBE0 single points without and with spin–orbit coupling, in the DFT code (1 atoms): 3 s on 4 vCPUs (AMD EPYC).", "CCSD(T) in a triple-zeta basis, and MP2 in a quadruple-zeta one, in the DFT code (1 atoms): 2 s on 4 vCPUs (AMD EPYC).", "PBE0-D3(BJ) single points of the two unrelaxed fragments, in the DFT code (22 atoms): 9 s on 8 vCPUs (AMD EPYC)."]}